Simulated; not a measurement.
{"formula": "La2NBr2F", "space_group": "Ibam", "property": "point defect", "of": {"defect": "O on F's site"}, "method": {"name": "DD-RSH-CAM supercell at one k-point, with the atoms held where r²SCAN left them after a search in PBEsol, and corrected for its size", "program": "VASP 6.6.1, with our DFT code for the band gap and the permittivities, and pydefect 0.10.1 for the correction", "known_error": "Four deep acceptors' levels were 0.4 to 1.2 eV deeper than measured."}, "notes": ["Charges from +1 to −1 were calculated, in a supercell of 60 atoms whose images lie 12.0 Å apart. There, at one mean-value k-point, away from Γ, VASP relaxed eight defect structures with PBEsol, and then, with r²SCAN, the best at each charge that the defect held. A relaxation stops, often at its first step in the second functional, once it is predicted to gain under 4 meV more in the first or 8 meV in the second, and that gain is counted. One that runs out of steps may have up to 50 meV left. The size correction (after Kumagai and Oba) uses a static permittivity of 12.2 to 18.1 by axis.", "Only the nearest neighbours are listed, so longer bonds may be left out.", "In our tests on seven alkali halides, DD-RSH-CAM's gap was within 0.45 eV of the measured one in five, and 0.8 and 1.3 eV too wide in the two fluorides. So this gap may be too wide, and levels may lie nearer one edge or both than is given.", "The remaining notes are on the crystal's structure and ground state.", "The gap of a halide in r²SCAN is typically 25 to 35% too narrow, by our tests."], "caution": "Some of these results are doubtful; see the notes after them.", "values": {"host_band_gap_eV": 4.56, "stable_charges": [0, -1], "further_charges_may_be_stable": true, "transition_levels": [{"charges": "0/-1", "above_valence_band_eV": 1.12, "below_conduction_band_eV": 3.44}]}, "structure": {"cell": {"a": 6.016, "b": 14.862, "c": 5.983}, "sites": [["La", "8j", 0.2154, 0.0838, 0], ["N", "4a", 0, 0, 0.25], ["Br", "8j", 0.2323, 0.3193, 0], ["F", "4b", 0.5, 0, 0.25]], "relaxed_in": "r²SCAN", "starting_structure": "a calculated one, made by putting other elements into a structure from the Materials Project or the Crystallography Open Database and relaxing it with the learned potential PET-OMat"}, "ground_state": {"method": "r²SCAN", "program": "our DFT code", "energy_above_hull_meV_per_atom": 0, "magnetic_order": "none"}, "notes_on_the_results": {"notes": ["VASP then ran DD-RSH-CAM on three of the defect's structures and on the perfect cell, with the atoms held. Those are the states that were stable in r²SCAN or might become so, and the hybrid hasn't tested any other charge. The valence-band top is the perfect cell's highest level, moved by r²SCAN's step from its k-point to the true top, and the gap of 4.6 eV is DD-RSH-CAM's by our DFT code. DD-RSH-CAM's share of exact exchange falls from 100% at short range to 22% at long range, which is the inverse of the crystal's electronic permittivity, and is half way between at 0.4 Å.", "As the Fermi level rises through the gap, the defect's charge goes from 0 to −1. (0/−1) lies 1.12 eV above the valence-band top and 3.44 eV below the conduction-band bottom. No positive state was found to be stable in the gap (but no starting structure put a second hole into the first one's distortion).", "Counting from the valence-band top, the study from r²SCAN's energies, in HSE06's gap of 3.8 eV, has (0/−1) at 0.81 eV. That puts (0/−1) 2.96 eV below HSE06's conduction-band bottom. That study's energy at a charge of 0 isn't plain r²SCAN's, whose self-interaction tends to spread a carrier. The trapped hole's energy is taken from its orbital, as calculated in the same structure without that carrier.", "At a charge of −1, it has 4 La at 2.44 Å, 2 N at 3.01 Å and 2 F at 3.04 Å, where F had 4 La at 2.59 Å, 2 F at 2.99 Å and 2 N at 3.01 Å. At a charge of 0, with one unpaired electron and 83% of the atoms' spin on two N, it has 4 La at 2.40 to 2.48 Å, 2 N at 3.03 Å and 2 F at 3.04 Å, where F had 4 La at 2.59 Å, 2 F at 2.99 Å and 2 N at 3.01 Å.", "With self-interaction taken out, the study in r²SCAN traps a hole 0.81 eV from the valence-band top, at a charge of 0. Methods can differ by half an eV or more on such a carrier, even on one structure.", "Much of the conduction-band bottom lies on La, whose 4f levels r²SCAN misplaces, so the defect's levels are less sure than usual."]}, "run_times": {"this_property": ["Our DFT code, r²SCAN DFPT permittivity and Born charges with their ground state (12 atoms, 32 k-points, further k-points of its own for the field's response): 28 s on 16 vCPUs (Intel Xeon).", "Our DFT code, RPA@r²SCAN dielectric matrix at one q-point with its ground state (12 atoms, 4 k-points, 1,116 empty bands, 150 eV screening cutoff): 41 s on 16 vCPUs (Intel Xeon).", "Our DFT code, DD-RSH-CAM single point (12 atoms, 32 k-points): 54 s on 16 vCPUs (Intel Xeon).", "Our DFT code, DD-RSH-CAM's screened stand-in single point with band energies (12 atoms, 32 k-points, bands at 1 k-point): 2.2 min on 16 vCPUs (Intel Xeon).", "Our DFT code, r²SCAN single point (12 atoms, 32 k-points): 9 s on 4 vCPUs (Intel Xeon).", "Our DFT code, HSE06 single point with band energies (12 atoms, 32 k-points, bands at 1 k-point): 82 s on 16 vCPUs (Intel Xeon).", "Our DFT code, r²SCAN single point with band energies (12 atoms, 64 k-points, bands at 4 k-points): 17 s on 4 vCPUs (Intel Xeon).", "Our DFT code, r²SCAN DFPT Γ-point phonons, permittivity and Born charges with their ground state (12 atoms, 32 k-points, further k-points of its own for the field's response): 37 s on 16 vCPUs (Intel Xeon).", "pydefect, finite-size charge corrections, 12 runs: 1 to 3 s each on 4 vCPUs, summing to 28 s.", "Its runs, timed or not, include those on the perfect crystal, and the semilocal search for the defect's structures."]}}